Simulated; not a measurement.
{"formula": "BaMn2O(PO4)2", "space_group": "C2", "property": "vacancy", "of": {"defect": "P vacancy", "charge": 0}, "method": {"name": "r²SCAN+U (U = 1.7 eV on Mn) supercell, relaxed in a fixed cell", "program": "dft", "known_error": ""}, "notes": ["It is in a ferromagnetic supercell of 84 atoms that repeats every 10.2 Å.", "No start put an electron or a hole on a chosen atom, so a lower state in which one is trapped may have been missed.", "In the compound the chemical potential of P is at most its element's, and wherever it is lower, the vacancy costs less by as much.", "Only the neutral defect was calculated, though in a crystal with a gap a charged one may cost less.", "The remaining notes are on the crystal's structure and ground state.", "In our tests on oxides, the gap in r²SCAN with a U missed measured ones by 0.5 eV on average, and was about as often too wide as too narrow.", "r²SCAN+U can choose the wrong magnetic order, or give one to a crystal that really has none."], "caution": "The crystal's structure or ground state is in some doubt; see the notes after the results.", "structure": {"cell": {"a": 8.942, "b": 4.941, "c": 8.478, "beta": 94.84}, "sites": [["Ba", "2a", 0, 0, 0], ["Mn", "4c", 0.1456, 0.4986, 0.6187], ["P", "4c", 0.1659, 0.4821, 0.2549], ["O", "2b", 0, 0.6779, 0.5], ["O", "4c", 0.0061, 0.4435, 0.7853], ["O", "4c", 0.2126, 0.3465, 0.4185], ["O", "4c", 0.2009, 0.787, 0.2568], ["O", "4c", 0.2527, 0.8309, 0.8671]], "relaxed_in": "r²SCAN+U (U = 1.7 eV on Mn)", "starting_structure": "a calculated one from the Materials Project"}, "values": {"formation_energy_with_its_atom_put_in_its_element_eV": 11.55, "the_same_with_no_atom_moved_eV": 15.44, "element_as": "black P (space group Cmce; measured enthalpies usually start from red P or else from white P, which lies higher)", "change_of_net_moment_muB": -1.0}, "ground_state": {"method": "r²SCAN+U", "program": "dft", "energy_above_hull_meV_per_atom": 30, "magnetic_order": "ferromagnetic", "kind_of_order_is_decided_in_this_method": false}, "notes_on_the_results": {"notes": ["Relaxing moves the nearest atoms: 4 O by between 0.33 Å inwards and 0.35 Å outwards. That counts only the distance from the site, and the whole move is up to 2.04 Å. The distances that shorten by 0.4 Å or more, to under 3.6 Å, are 1 Ba–O from 4.08 to 2.78 Å, 1 O–O from 2.49 to 1.31 Å, 1 O–O from 2.57 to 1.42 Å, 1 Ba–O from 3.86 to 3.40 Å, 2 Mn–O from 4.28 to 2.89 Å, 2 Mn–O from 3.47 to 2.92 Å and 8 more, which may include new bonds.", "The crystal's gap in r²SCAN+U is 1.77 eV, and the vacancy leaves 1.0 electrons in it, about 0.3 eV above the valence band, and 1.0 electrons in it, about 0.7 eV above the valence band. Further filled levels lie up to about 0.2 eV above the valence band.", "A learned potential (PET-OMat) gave DFT its first guess. It also pushed the atoms around this vacancy to look for other minima, and the lowest that it reached in that way led DFT to a higher form. Ten further starting structures for DFT had a new bond or two between the vacancy's anions, or one anion moved into the empty site. One of the first kind gave the lowest form. Also relaxed: the same site from a pushed guess, 0.13 eV higher (its largest move is O's 1.40 Å, its shortest new contact is O–O at 1.42 Å and its highest filled level lies about 0.4 eV above the valence band); the same site from a starting structure with an anion in the empty site, 0.17 eV higher (its largest move is O's 1.49 Å and its shortest new contact is O–O at 1.40 Å); the same site from a starting structure with bonded anions, 0.34 eV higher (its largest move is O's 2.35 Å and its shortest new contact is O–O at 1.28 Å); the same site from a starting structure with bonded anions, 0.36 eV higher; the same site from a starting structure with an anion in the empty site, 0.72 eV higher; the same site from a starting structure with an anion in the empty site, 0.81 eV higher; the same site from a starting structure with bonded anions, 0.94 eV higher; the same site from a starting structure with bonded anions, 0.96 eV higher; the same site from a starting structure with bonded anions, 1.10 eV higher; the same site from a starting structure with an anion in the empty site, 1.12 eV higher; the same site from the undistorted crystal, 1.75 eV higher.", "The remaining notes are on the crystal's structure and ground state.", "The magnetic order is undecided, since the lowest states are too close to rank with confidence."]}, "run_times": {"this_property": ["The learned potential PET-OMat, relaxations of a supercell with a vacancy (83 atoms, 1 defect position): 3.9 min on 16 vCPUs (AMD EPYC).", "r²SCAN+U relaxation in a fixed cell, 13 runs (8 k-points, spin-polarised): from 92 s (84 atoms, 6 steps) to 7.3 min (83 atoms, 22 steps) on 16 vCPUs (AMD EPYC), summing to 53 min.", "r²SCAN+U single point, 5 runs (spin-polarised): from 23 s (14 atoms, 108 k-points) to 1.8 min (83 atoms, 18 k-points) on 16 vCPUs (AMD EPYC), summing to 6.4 min.", "r²SCAN+U single point (14 atoms, 48 k-points, spin-polarised): 35 s on 4 vCPUs (AMD EPYC).", "Together these used 17 vCPU-hours.", "Its runs, timed or not, include those on the perfect crystal, but not any shared ones behind its element's energy."]}}